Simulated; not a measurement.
{"material": "Fm-3m BaF₂(111) on Fm-3m Al(111)", "what": "A dielectric film's permittivity, and the inverse capacitance of its ideal interface, calculated in r²SCAN+rVV10", "check_against_measurements": "The interface capacitance from this method failed its check against measurements, so it is only an ideal, abrupt interface's and shouldn't be taken for a real device's. On six measured capacitors it did worse than guessing, being about 60 m²/F too low for two of amorphous Al₂O₃, for which sapphire stood in, and from 7 too low to 9 too high for the others. The permittivities were far better than guessing, but also missed the bars that were set beforehand: the static one through a few crystals with soft modes, and the electronic one narrowly.", "cell": {"method": "Both lattices are from r²SCAN+rVV10 in VASP, and the electrode is strained to fit the film. This is the pair's smallest fit, whose faces needn't be those that would grow. The learned potential PET-MAD, with D3's dispersion, relaxed 32 placings and chose the endings and how the two lie. r²SCAN+rVV10 in our DFT code then relaxed the stack to 0.01 eV/Å, within any symmetry that it nearly had, and with the electrode's last 3 Å held where that potential left it. The DFT runs have no spin. It wasn't searched for unstable modes, and nothing tests whether the two would react.", "film": {"bulk_lattice_lengths_A": [6.155, 6.155, 6.155], "atoms": 54, "thickness_between_outer_atoms_A": 19.8, "plane_at_the_interface_before_relaxing": "3 F"}, "electrode": {"bulk_lattice_lengths_A": [3.978, 3.978, 3.978], "atoms": 35, "thickness_between_outer_atoms_A": 9.4, "plane_at_the_interface_before_relaxing": "7 Al", "strain_in_the_plane": "+1.3% and +1.3%"}, "shortest_distance_across": "1.83 Å, from the electrode's Al to the film's F"}, "definitions": "The permittivity is along the film's normal. For a film of thickness t, 1/C per area is t/(ε ε₀) plus this one interface's inverse capacitance, and a capacitor's other interface adds its own. t counts from where the film would begin if all its atoms had the density of its middle, and each Å by which that plane is moved into the film adds 11.29/ε m²/F. A negative value only means that the film acts thinner than t. The added oxide thickness is the same quantity in Å of SiO₂. The electrode's imperfect screening is included. A small part of that, the Fermi level's rise within its bands, was worked out from its levels outside the program. Here t counts from 1.20 Å above the electrode's highest atom. Our DFT code's own output counts t from the input's dielectric_boundary, midway between the two sides, and lacks that small part, so it prints another value.", "with_relaxed_ions": {"method": "r²SCAN+rVV10, on 4×4 k-points with 0.15 eV of Gaussian smearing. A charged sheet over the film draws in 3×10¹² electrons per cm², and the values come from a straight line through the potential's change in the film. The ions relax in its field, at 0 K, with the film free along its normal and in shear but clamped in its plane. Constant forces cancel those that the first relaxation left.", "program": "Our DFT code (PAW, 500 eV)", "known_error": "The permittivity was a median of 4% from measurements at room temperature, on 39 crystals, but four of the five measured above 30 came out 18 to 110% too high. The inverse capacitance failed its check, and in trials on about 40 stacks a thicker film, a tighter relaxation or an electrode's finer k-mesh moved it by up to 0.8 m²/F, but for one that then fell into another structure.", "warnings": ["Some of these results are doubtful; see the notes after them."], "errors_from_the_lines_bend_and_any_leak_alone": {"permittivity": 0.1, "inverse_capacitance_m2_per_F": 0.3}, "static_permittivity": 7.43, "inverse_interface_capacitance_m2_per_F": -0.1, "added_oxide_thickness_A": 0.0, "notes_on_the_results": {"warnings": ["The gate stack's results may be inaccurate because the permittivity varies by 2.0% near the middle of the film. Use a thicker film of one material."]}}, "with_frozen_ions": {"method": "r²SCAN+rVV10, on 4×4 k-points with 0.15 eV of Gaussian smearing. A charged sheet over the film draws in 3×10¹² electrons per cm², and the values come from a straight line through the potential's change in the film. The ions are frozen.", "program": "Our DFT code (PAW, 500 eV)", "known_error": "The permittivity was 5% too high on average, against 36 measured crystals. This inverse capacitance wasn't compared with measurements. A k-mesh twice as fine moved it by up to 0.3 m²/F on ten electrodes. VASP repeated it within 0.5 on five of the six stacks that had a value in both codes.", "errors_from_the_lines_bend_and_any_leak_alone": {"permittivity": 0.005, "inverse_capacitance_m2_per_F": 0.1}, "electronic_permittivity": 2.3, "inverse_interface_capacitance_m2_per_F": -1.4, "added_oxide_thickness_A": -0.5}, "bulk_crystal": {"method": "The dielectric response of the film's bulk crystal in r²SCAN+rVV10, along the film's normal, at 0 K and in a fixed cell", "program": "our DFT code", "known_error": "Against measurements, the electronic value was 5% too high on average (41 crystals). The static one was a median of 5% off (43), but up to 60% too high where a mode is soft, and over three times too high in rutile.", "pressure_at_this_lattice_GPa": 0.2, "static_permittivity": 7.33, "electronic_permittivity": 2.3}, "structure": {"about": "As relaxed above. The first 54 atoms are the film's.", "cell_in_the_plane_A": [[0.0, 7.539], [-6.529, -3.769]], "symbols": "F Ba F F Ba F F Ba F F Ba F F Ba F F Ba F F Ba F F Ba F F Ba F F Ba F F Ba F F Ba F F Ba F F Ba F F Ba F F Ba F F Ba F F Ba F Al Al Al Al Al Al Al Al Al Al Al Al Al Al Al Al Al Al Al Al Al Al Al Al Al Al Al Al Al Al Al Al Al Al Al", "positions_A": "-4.43 0.02 37.02; -2.26 1.28 36.22; -4.43 2.53 35.31; -2.26 1.28 33.58; -4.43 2.53 32.67; -4.43 0.02 31.78; -4.43 2.53 29.99; -4.43 0.02 29.10; -2.26 1.28 28.21; -4.43 0.02 26.43; -2.26 1.28 25.53; -4.43 2.53 24.64; -2.26 1.28 22.86; -4.46 2.51 21.98; -4.38 0.01 21.10; -4.24 2.66 19.21; -4.55 0.11 18.50; -1.99 1.24 17.27; -6.61 3.79 37.02; -4.43 5.05 36.22; -0.08 2.53 35.31; -4.43 -2.49 33.58; -0.08 2.53 32.67; -0.08 0.02 31.78; -6.61 -1.23 30.00; -0.08 0.02 29.10; -4.43 -2.49 28.21; -0.08 0.02 26.43; -4.43 5.05 25.53; -6.61 -1.23 24.66; -4.43 5.05 22.86; -0.08 2.58 21.99; -0.08 7.60 21.17; -0.11 2.35 19.34; -6.62 3.66 18.59; -5.07 -2.19 17.17; -2.26 3.79 37.02; -0.08 5.05 36.22; -2.26 6.30 35.31; -6.61 1.28 33.58; -2.26 -1.24 32.67; -2.26 3.79 31.78; -2.26 6.30 29.99; -2.26 3.79 29.10; -6.61 1.28 28.22; -2.26 3.79 26.43; -6.61 1.28 25.56; -2.26 6.30 24.64; -6.61 1.28 22.92; -2.23 6.27 21.97; -2.30 3.76 21.10; -2.48 -1.19 19.22; -2.11 3.83 18.49; -6.60 1.27 19.51; -4.12 -1.03 6.00; -4.43 0.58 8.30; -2.89 0.03 10.56; -4.15 -1.07 12.82; -4.45 0.59 14.97; -1.32 -0.50 6.00; -1.63 1.12 8.30; -0.08 0.58 10.55; -1.34 -0.46 12.84; -1.71 1.16 15.44; -2.25 4.35 6.00; -2.57 5.96 8.30; -1.01 5.44 10.57; -2.23 4.35 12.80; -2.55 5.97 15.06; -5.05 3.81 6.00; -5.36 -2.11 8.30; -3.81 4.88 10.56; -5.07 3.83 12.83; -5.34 -2.13 15.37; -5.98 1.12 6.00; -6.30 2.73 8.30; -4.74 2.20 10.57; -6.00 1.13 12.81; -6.33 2.76 15.08; -0.39 2.20 6.00; -0.70 3.81 8.30; -5.69 -0.50 10.57; -0.39 2.16 12.90; -0.67 3.82 15.10; -3.18 1.66 6.00; -3.50 3.27 8.30; -1.93 2.73 10.56; -3.15 1.65 12.82; -3.50 3.30 15.01"}, "run_times": ["structure search with the learned potential PET-MAD and D3 (89 atoms): 106 s on 16 vCPUs (AMD EPYC).", "r²SCAN+rVV10 relaxation of the stack in our DFT code (89 atoms): 518 s on 16 vCPUs (AMD EPYC).", "r²SCAN+rVV10 gating of the stack with frozen ions in our DFT code (89 atoms): 491 s on 16 vCPUs (Intel Xeon).", "r²SCAN+rVV10 gating of the stack with relaxed ions in our DFT code (89 atoms): 845 s on 32 vCPUs (AMD EPYC).", "r²SCAN+rVV10 dielectric response of the bulk crystal in our DFT code (3 atoms): 16 s on 16 vCPUs (AMD EPYC)."]}